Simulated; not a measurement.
{"formula": "PaNI", "space_group": "R-3m", "property": "orbital make-up of the electronic states", "method": {"name": "r²SCAN+rVV10, with Löwdin's projections of the states", "program": "our DFT code", "known_error": "In our tests on 61 crystals, our DFT code and VASP agreed within 0.05 eV on a centre and 1 point on a share nine times in ten, but another choice of orbitals often changes a share by 10 to 60% of itself, and typically moves a centre by 0.1 eV, or by 0.3 for an early metal's d and 0.7 for a metal's p."}, "notes": ["Our DFT code projects the states on free atoms' orbitals, made orthogonal by Löwdin's method, and our own script averages over energy, so counts and shares are approximate.", "A shell's centre is the mean energy of the middle 80% of its filled states, over all its element's atoms, and its marks are the means around their 10% and 90% points. Its count includes its share of the bonds, so a formally empty shell has one too.", "What a shell has below the lowest energy that is counted, as in the 2s bands of N, O and F, is left out, so its count can be short.", "Energies are from the valence-band top, and states are counted down to −12 eV. A shell may have gaps between its marks, so its centre is a mean and needn't be a level. Weight in a distant band can pull a mark far out, and the centre too.", "In reality the 5f states of Pa are much changed by spin–orbit coupling and by correlation, which are left out, so their figures are only a rough guide.", "The shares of the highest filled and the lowest empty state are means over any states that are degenerate with them. Those within 0.3 eV can differ, since a flatter band nearby can outweigh that state.", "The rest of the states lies in shells that aren't named, such as most elements' outer s, or in no orbital, as between the atoms. Most metals' empty p shells aren't projected on, so their neighbours' counts and shares take in part of that weight.", "The d shell of Pa is wide enough to take in part of the neighbours' states, so its weight in the filled states can be too high.", "These states are calculated without spin–orbit coupling, which would split I 5p.", "The remaining notes are on the crystal's structure and ground state.", "Few compounds of Pa have been made, so a missing competing phase is likelier than usual.", "A partly filled 5f shell has several states in r²SCAN, and a calculation can end in one that is up to 0.1 eV per atom above the lowest, with another gap and another ranking of the magnetic orders.", "r²SCAN puts the filled 5f levels of protactinium too high and the empty ones too low, so the real gap may be much wider than r²SCAN's, as it was by 1.5 to 2 eV in our tests of three dioxides.", "r²SCAN+rVV10 can choose the wrong magnetic order, or give one to a crystal that really has none."], "caution": "The crystal's structure or ground state is in some doubt; see the notes after the results.", "structure": {"cell": {"a": 3.933, "c": 32.707}, "sites": [["Pa", "6c", 0, 0, 0.2088], ["N", "6c", 0, 0, 0.1403], ["I", "6c", 0, 0, 0.3867]], "relaxed_in": "r²SCAN+rVV10", "starting_structure": "a calculated one, made by putting other elements into a structure from the Materials Project or the Crystallography Open Database and relaxing it with the learned potential PET-OMat"}, "values": {"filled_shells": {"Pa 6d": {"electrons_per_atom": 2.0, "centre_eV": -4.17, "lower_mark_eV": -5.4, "upper_mark_eV": -1.3}, "Pa 5f": {"electrons_per_atom": 1.6, "centre_eV": -1.88, "lower_mark_eV": -4.4, "upper_mark_eV": 0.0}, "N 2p": {"electrons_per_atom": 3.7, "centre_eV": -3.98, "lower_mark_eV": -5.2, "upper_mark_eV": -2.7}, "I 5p": {"electrons_per_atom": 5.1, "centre_eV": -3.55, "lower_mark_eV": -5.1, "upper_mark_eV": -2.4}}, "shares_within_0.3_eV_of_the_valence_band_top_percent": {"Pa 5f": 70, "Pa 6d": 21, "I 5p": 3, "N 2p": 2, "the rest": 3}, "shares_within_0.3_eV_of_the_conduction_band_bottom_percent": {"Pa 5f": 89, "Pa 6d": 8, "I 5p": 1, "N 2p": 1, "the rest": 1}, "shares_of_the_highest_filled_state_percent": {"Pa 5f": 71, "Pa 6d": 22, "N 2p": 3, "I 5p": 2, "the rest": 2}, "shares_of_the_lowest_empty_state_percent": {"Pa 5f": 91, "Pa 6d": 6, "I 5p": 1, "N 2p": 1, "the rest": 2}}, "ground_state": {"method": "r²SCAN+rVV10", "program": "our DFT code", "energy_above_hull_meV_per_atom": 0, "magnetic_order": "antiferromagnetic"}, "notes_on_the_results": {"notes": ["The remaining notes are on the crystal's structure and ground state.", "The ground state's moments on protactinium are the spins alone, without the orbital moments that spin–orbit coupling brings. The real moments on protactinium, and their order, may be quite different, or they may vanish."]}, "run_times": {"this_property": ["Our DFT code, r²SCAN+rVV10 single point with density of states (6 atoms, 9×9×9 k-mesh, 16×16×16 k-mesh for the density of states, spin-polarised): 2.4 min on 16 vCPUs (Intel Xeon)."]}}